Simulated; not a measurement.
{"formula": "C16H12N2O6Zn", "space_group": "P-1", "property": "relaxed structure and formation energy", "method": {"name": "r²SCAN+rVV10", "program": "dft", "known_error": "On molecular and organic crystals with hydrogen in our tests, none with a Hubbard U, it put 14 formation energies 0.1 eV per atom below their measured enthalpies, and made volumes 5% too small, on average. Its competing phases and elements may have used any of our builds. Put on one zero, their energies agreed within 0.13 meV per atom in nine of ten, but about one magnetic run in fifty ended in another state."}, "notes": ["The hull is built from a list of measured and predicted phases of these elements, in the same method. Most of those were relaxed by a learned potential and then loosely by DFT, which in a few left the potential's cell as it was.", "The formation energy leaves out zero-point energy, which matters with so much hydrogen.", "An organic compound can lie far above the hull and still keep, since its bonds change only over high barriers.", "The groups are judged by their atoms' distances, and leave out bonds to metals.", "A label such as N1 counts that element's sites, in the structure's order.", "The formation energy is relative to N₂ molecules, H₂ molecules, hcp Zn, graphite and O₂ molecules.", "Our list of phases has no other structure of this formula, so none was compared.", "The gap in r²SCAN+rVV10 is typically 20 to 30% too narrow, by our tests."], "values": {"formation_energy_eV_per_atom": -0.345, "energy_above_hull_meV_per_atom": 225, "cohesive_energy_eV_per_atom": 5.2, "band_gap_eV": 2.92, "gap_is_direct": true, "least_direct_gap_eV": 2.92, "density_g_per_cm3": 1.74, "volume_Å3_per_atom": 10.14, "magnetic_order": "none", "covalent_groups_of_non_metals_per_formula_unit": {"C12H8N2": 1, "H2O": 2, "C4O4": 1}, "dimensions_of_bonding": 1, "is_polar": false, "nearest_neighbours_Å": {"H–O": 0.98, "H–C": 1.08, "C–C": 1.21, "C–O": 1.25, "N–C": 1.32, "Zn–O": 1.99}, "neighbours": {"N1 and N2": "2 C at 1.32 to 1.35 Å (119° apart) and 1 Zn at 2.09 to 2.11 Å", "H1, H2, H3, H4, H6, H7, H8 and H9": "1 C at 1.08 to 1.09 Å", "H5 and H10": "1 O at 0.98 Å, facing 1 O at 1.78 to 1.79 Å (O–H···O 166 to 173°)", "H11 and H12": "1 O at 0.98 to 0.99 Å, facing 1 O at 1.67 to 1.72 Å (O–H···O 172 to 174°)", "Zn": "3 O (1 at 1.99, 1 at 2.03 and 1 at 2.05 Å) and 2 N at 2.09 and 2.11 Å", "C1 and C9": "3 C at 1.40 to 1.43 Å", "C2 and C16": "2 C (1 at 1.21 and 1 at 1.45 to 1.46 Å) (179 to 180° apart)", "C3 and C6": "1 N at 1.34 to 1.35 Å and 2 C at 1.41 to 1.43 Å", "C4 and C14": "1 H at 1.08 to 1.09 Å, 1 N at 1.32 to 1.33 Å and 1 C at 1.40 Å (N–C–C 122°)", "C5 and C15": "2 O at 1.25 to 1.27 Å (125 to 126° apart) and 1 C at 1.45 to 1.46 Å", "C7, C8, C10, C11, C12 and C13": "1 H at 1.08 Å and 2 C at 1.36 to 1.43 Å (C–C–C 119 to 121°)", "O1 and O5": "1 C at 1.25 Å", "O2 and O3": "1 C at 1.27 Å and 1 Zn at 1.99 to 2.05 Å (C–O–Zn 112 to 119°)", "O4": "2 H at 0.98 Å (108° apart)", "O6": "2 H at 0.98 and 0.99 Å (107° apart) and 1 Zn at 2.03 Å"}, "lowest_mixture_of_other_formulas": [{"formula": "(NH4)2CO3·H2O", "space_group": "Pnma", "share_of_atoms": 0.46, "formation_energy_eV_per_atom": -0.855, "structure_is_from": "OQMD"}, {"formula": "C", "share_of_atoms": 0.405}, {"formula": "H2O", "space_group": "R-3", "share_of_atoms": 0.081, "formation_energy_eV_per_atom": -1.067, "structure_is_from": "the Materials Project"}, {"formula": "ZnO", "space_group": "P6_3mc", "share_of_atoms": 0.054, "formation_energy_eV_per_atom": -1.665, "structure_is_from": "the Materials Project"}], "energy_above_that_mixture_meV_per_atom": 225}, "structure": {"cell": {"a": 7.927, "b": 7.726, "c": 13.047, "alpha": 101.8, "beta": 102.77, "gamma": 97.38}, "sites": [["N", "2i", 0.0452, 0.4791, 0.2783], ["N", "2i", 0.2153, 0.2881, 0.153], ["H", "2i", -0.0385, 0.3789, 0.5723], ["H", "2i", 0.0231, 0.1136, 0.8432], ["H", "2i", 0.2546, 0.767, 0.1364], ["H", "2i", 0.264, 0.3201, 0.6356], ["H", "2i", 0.2679, 0.9717, 0.7323], ["H", "2i", 0.32, 0.0706, 0.9316], ["H", "2i", 0.4192, 0.6131, 0.0181], ["H", "2i", 0.4247, 0.4392, 0.8286], ["H", "2i", 0.4322, 0.1783, 0.1328], ["H", "2i", 0.4502, 0.084, 0.7334], ["H", "2i", 0.4295, 0.6615, 0.5755], ["H", "2i", 0.4473, 0.7965, 0.6891], ["Zn", "2i", 0.2819, 0.3841, 0.3213], ["C", "2i", -0.0225, 0.2542, 0.9933], ["C", "2i", 0.0187, 0.0386, 0.4671], ["C", "2i", 0.0379, 0.5853, 0.827], ["C", "2i", 0.0346, 0.4279, 0.6565], ["C", "2i", 0.0642, 0.1315, 0.3878], ["C", "2i", 0.055, 0.3165, 0.1055], ["C", "2i", 0.0765, 0.1646, 0.9298], ["C", "2i", 0.196, 0.7177, 0.0501], ["C", "2i", 0.2091, 0.5593, 0.8715], ["C", "2i", 0.204, 0.3944, 0.6928], ["C", "2i", 0.2864, 0.6308, 0.9847], ["C", "2i", 0.2412, 0.1394, 0.979], ["C", "2i", 0.2917, 0.4611, 0.8002], ["C", "2i", 0.3056, 0.2015, 0.0914], ["C", "2i", 0.426, 0.7497, 0.3957], ["C", "2i", 0.4793, 0.9263, 0.4696], ["O", "2i", 0.035, 0.9083, 0.7053], ["O", "2i", 0.2054, 0.2476, 0.4224], ["O", "2i", 0.3798, 0.6204, 0.4364], ["O", "2i", 0.3959, 0.9818, 0.7561], ["O", "2i", 0.4264, 0.7335, 0.2987], ["O", "2i", 0.4738, 0.6795, 0.6543]], "relaxed_in": "r²SCAN+rVV10", "before_relaxation": {"source": "a measured one from the Crystallography Open Database", "space_group": "P-1", "cell": {"a": 7.959, "b": 7.96, "c": 13.371, "alpha": 105.06, "beta": 101.29, "gamma": 99.13}, "sites": [["N", "2i", 0.0299, 0.4552, 0.2746], ["N", "2i", 0.221, 0.2761, 0.1595], ["H", "2i", 0.0159, 0.4152, 0.5926], ["H", "2i", 0.0849, 0.1132, 0.8629], ["H", "2i", 0.1943, 0.7677, 0.1293], ["H", "2i", 0.2741, 0.3486, 0.665], ["H", "2i", 0.295, 0.97, 0.726], ["H", "2i", 0.3433, 0.0756, 0.9536], ["H", "2i", 0.3569, 0.6246, 0.0319], ["H", "2i", 0.3896, 0.4513, 0.8461], ["H", "2i", 0.4253, 0.1766, 0.1391], ["H", "2i", 0.446, 0.084, 0.742], ["H", "2i", 0.449, 0.662, 0.5818], ["H", "2i", 0.471, 0.775, 0.688], ["Zn", "2i", 0.268, 0.3777, 0.3268], ["C", "2i", 0.0107, 0.2425, 0.9942], ["C", "2i", 0.019, 0.0377, 0.4696], ["C", "2i", 0.0344, 0.6041, 0.8325], ["C", "2i", 0.0598, 0.4544, 0.6665], ["C", "2i", 0.0644, 0.1286, 0.3931], ["C", "2i", 0.0685, 0.301, 0.1059], ["C", "2i", 0.1184, 0.155, 0.9371], ["C", "2i", 0.1539, 0.7268, 0.0552], ["C", "2i", 0.194, 0.5727, 0.8829], ["C", "2i", 0.2161, 0.4151, 0.7092], ["C", "2i", 0.2501, 0.6408, 0.9972], ["C", "2i", 0.2707, 0.1323, 0.9909], ["C", "2i", 0.2835, 0.475, 0.8164], ["C", "2i", 0.32, 0.194, 0.1033], ["C", "2i", 0.4161, 0.7474, 0.3924], ["C", "2i", 0.4766, 0.928, 0.4698], ["O", "2i", 0.0273, 0.9248, 0.6989], ["O", "2i", 0.1916, 0.2598, 0.4299], ["O", "2i", 0.3712, 0.6236, 0.4317], ["O", "2i", 0.4009, 0.9904, 0.7544], ["O", "2i", 0.4129, 0.7281, 0.2979], ["O", "2i", 0.4883, 0.6855, 0.6476]]}}, "measured": ["Measured at an unlisted temperature: a = 7.959 Å, b = 7.960 Å, c = 13.371 Å, α = 105.06°, β = 101.29° and γ = 99.13° (Fettouhi, Acta Crystallographica E, 2012; COD 2235365). The relaxed volume is 4.1% smaller. In the measured cell, the relaxed fractional coordinates put the farthest atom 0.57 Å from its measured place. One C atom's nearest C in the measured crystal lies at 1.17 Å, and in the relaxed one those two lie 1.21 Å apart. Either the calculation or the measurement may be at fault, since published coordinates are often much less sure than the cell."], "notes_on_the_results": {"notes": ["DFT reaches this structure both by itself and after a learned potential has taken the relaxation's first steps. No distortion of lower symmetry was looked for, except any that an order of spins or orbitals brings, so the crystal may be unstable against one.", "The strongest bonds, judged by their lengths, form chains and separate H₂O groups, and the shortest contact between those is H–O at 1.67 Å. Between atoms other than H it is O–O at 2.66 Å.", "No moments survive from a start with parallel spins.", "The band gap is direct, at the zone-boundary point k = (0, 0, 0.5). The conduction bands are as low at Γ, to within 0.01 eV. Here k is in the reciprocal axes of the conventional cell."]}, "run_times": {"relaxation_and_ground_state": ["The learned potential PET-MAD, first guess at the structure, which DFT may not use (74 atoms): 84 s on 4 vCPUs (AMD EPYC).", "r²SCAN+rVV10 single point, 2 runs (74 atoms, 18 k-points, spin-polarised): 15 to 19 s each on 16 vCPUs (AMD EPYC).", "r²SCAN+rVV10 relaxation, 3 runs (74 atoms): from 36 s (64 k-points, 2 steps) to 76 s (18 k-points, 14 steps) on 16 vCPUs (AMD EPYC), summing to 2.5 min.", "r²SCAN+rVV10 single point with band energies, 3 runs (74 atoms, 18 k-points): from 16 s (bands at 30 k-points) to 40 s (bands at 94 k-points) on 16 vCPUs (AMD EPYC), summing to 72 s.", "Together these used 74 vCPU-minutes."]}}